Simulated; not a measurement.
{"formula": "SrBi2Se4", "space_group": "Cmcm", "property": "effective masses", "method": {"name": "r²SCAN+rVV10 without spin–orbit coupling or phonons, as the bare bands' conductivity masses, averaged over each edge's carriers at 300 K", "program": "The DFT code and BoltzTraP2 26.3.1", "known_error": "In our tests on two lead chalcogenides, of whose gaps spin–orbit coupling takes much, masses without it were about four times the measured ones or more."}, "notes": ["A carrier's mass is the harmonic mean over directions.", "The distance to the next band is the least at one k-point, among the states within 0.1 eV of the edge.", "Coordinates of k are in the reciprocal axes of the conventional cell.", "The remaining notes are on the crystal's structure and ground state.", "The ground state's two gaps alone don't show whether spin–orbit coupling has inverted the bands.", "Without spin–orbit coupling, the gap in r²SCAN+rVV10 of a compound of Pb, Bi or Po can be far wider than the real one, as it is in PbTe and Bi₂Te₃.", "With spin–orbit coupling a gap in r²SCAN+rVV10 is usually too narrow, unless the bands are inverted, so it needn't be nearer the real one than the gap without."], "caution": "Some of these results are doubtful; see the notes after them.", "values": {"electron_mass_mₑ": 0.21, "electron_masses_by_direction_mₑ": {"along a": 0.12, "along b": 0.24, "along c": 0.61}, "electron_density_of_states_mass_mₑ": 0.24, "effective_density_of_conduction_states_at_300_K_per_cm3": 2.9e+18, "conduction_bottom_at": "zone-boundary point k = (0, 1, 0)", "distance_to_the_next_conduction_band_eV": 0.13, "hole_mass_mₑ": 0.61, "hole_masses_by_direction_mₑ": {"along c": 0.29, "along a": 1.4, "along b": 1.4}, "hole_density_of_states_mass_mₑ": 1.7, "effective_density_of_valence_states_at_300_K_per_cm3": 5.8e+19, "valence_top_at": "zone-boundary point k = (0, 1, 0)", "distance_to_the_next_valence_band_eV": 0.04}, "structure": {"cell": {"a": 4.18, "b": 13.761, "c": 14.245}, "sites": [["Sr", "4c", 0, 0.1133, 0.25], ["Bi", "8f", 0, 0.3656, 0.0713], ["Se", "4a", 0, 0, 0], ["Se", "4c", 0, 0.4545, 0.25], ["Se", "8f", 0, 0.2732, 0.6183]], "relaxed_in": "r²SCAN+rVV10", "starting_structure": "a calculated one from the Alexandria database"}, "ground_state": {"method": "r²SCAN+rVV10", "program": "dft", "energy_above_hull_meV_per_atom": 34, "magnetic_order": "none"}, "notes_on_the_results": {"notes": ["Spin–orbit coupling, which is left out, takes much of HSE06's gap, so the real masses may be far from these, and even several times lighter.", "Spin–orbit coupling may invert these bands, which would make these masses false."]}, "run_times": {"this_property": ["r²SCAN+rVV10 single point with band energies, 6 runs (14 atoms, 80 k-points): from 7 s (bands at 40 k-points) to 40 s (bands at 320 k-points) on 16 vCPUs (AMD EPYC), summing to 2.5 min.", "BoltzTraP2, band interpolation and Boltzmann transport (14 atoms, 6 bands, 737 irreducible k-points): 24 s on 4 vCPUs (AMD EPYC).", "Together these used 42 vCPU-minutes."]}}